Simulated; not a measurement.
{"formula": "AcAlTeO6", "space_group": "P-31c", "property": "orbital make-up of the electronic states", "method": {"name": "r²SCAN, with Löwdin's projections of the states", "program": "our DFT code", "known_error": "In our tests on 61 crystals, our DFT code and VASP agreed within 0.05 eV on a centre and 1 point on a share nine times in ten, but another choice of orbitals often changes a share by 10 to 60% of itself, and typically moves a centre by 0.1 eV, or by 0.3 for an early metal's d and 0.7 for a metal's p."}, "notes": ["Our DFT code projects the states on free atoms' orbitals, made orthogonal by Löwdin's method, and our own script averages over energy, so counts and shares are approximate.", "A shell's centre is the mean energy of the middle 80% of its filled states, over all its element's atoms, and its marks are the means around their 10% and 90% points. Its count includes its share of the bonds, so a formally empty shell has one too.", "What a shell has below the lowest energy that is counted, as in the 2s bands of N, O and F, is left out, so its count can be short.", "Energies are from the valence-band top, and states are counted down to −12 eV, or −17 for Te 5s. A shell may have gaps between its marks, so its centre is a mean and needn't be a level. Weight in a distant band can pull a mark far out, and the centre too.", "The shares of the highest filled and the lowest empty state are means over any states that are degenerate with them. Those within 0.3 eV can differ, since a flatter band nearby can outweigh that state.", "The d shell of Ac is wide enough to take in part of the neighbours' states, so its weight in the filled states can be too high.", "The f shell of Ac is empty in the free atom, so its count is mixed in from other states, and its weight in the filled states depends much on the projection.", "These states are calculated without spin–orbit coupling, which would split Te 5p.", "The remaining notes are on the crystal's structure and ground state.", "The gap in r²SCAN is typically 20 to 30% too narrow, by our tests."], "caution": "Some of these results are doubtful; see the notes after them.", "values": {"filled_shells": {"Al 3p": {"electrons_per_atom": 0.6, "centre_eV": -3.24, "lower_mark_eV": -5.2, "upper_mark_eV": -1.6}, "Ac 6d": {"electrons_per_atom": 0.9, "centre_eV": -2.42, "lower_mark_eV": -5.0, "upper_mark_eV": -0.7}, "Ac 5f": {"electrons_per_atom": 0.4, "centre_eV": -1.81, "lower_mark_eV": -5.1, "upper_mark_eV": -0.3}, "Te 5s": {"electrons_per_atom": 0.7, "centre_eV": -8.61, "lower_mark_eV": -9.9, "upper_mark_eV": -8.1}, "Te 5p": {"electrons_per_atom": 1.3, "centre_eV": -4.78, "lower_mark_eV": -5.3, "upper_mark_eV": -3.5}, "O 2p": {"electrons_per_atom": 5.0, "centre_eV": -1.94, "lower_mark_eV": -5.2, "upper_mark_eV": -0.3}}, "shares_within_0.3_eV_of_the_valence_band_top_percent": {"O 2p": 95, "Ac 5f": 1, "Ac 6d": 1, "the rest": 3}, "shares_within_0.3_eV_of_the_conduction_band_bottom_percent": {"O 2p": 33, "Te 5s": 25, "Ac 6d": 1, "Ac 5f": 1, "the rest": 40}, "shares_of_the_highest_filled_state_percent": {"O 2p": 95, "the rest": 4}, "shares_of_the_lowest_empty_state_percent": {"O 2p": 29, "Te 5s": 23, "Ac 6d": 1, "the rest": 48}}, "structure": {"cell": {"a": 5.098, "c": 10.836}, "sites": [["Al", "2c", "1/3", "2/3", 0.25], ["Ac", "2b", 0, 0, 0], ["Te", "2d", "2/3", "1/3", 0.25], ["O", "12i", 0.0015, 0.3828, 0.1504]], "relaxed_in": "r²SCAN", "starting_structure": "a calculated one from the Alexandria database"}, "ground_state": {"method": "r²SCAN", "program": "our DFT code", "energy_above_hull_meV_per_atom": 0, "magnetic_order": "none"}, "notes_on_the_results": {"notes": ["The rest of the states lies in shells that aren't named, such as most elements' outer s, or in no orbital, as between the atoms. At the conduction-band bottom it is so large that the named shells are a poor description. Most metals' empty p shells aren't projected on, so their neighbours' counts and shares take in part of that weight."]}, "run_times": {"this_property": ["Our DFT code, r²SCAN single point with density of states (18 atoms, 108 k-points, 845-point k-mesh for the density of states): 17 s on 16 vCPUs (Intel Xeon)."]}}